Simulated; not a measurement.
{"formula": "Sb2Se3", "space_group": "C2/m", "property": "point defect", "of": {"defect": "Sn on Sb's site", "site": ["Sb", "4i", 0.1142, 0, 0.4524]}, "method": {"name": "r²SCAN+rVV10 supercell at one k-point, searched from several starting structures in PBEsol, corrected for its size, and set against HSE06's band edges", "program": "VASP 6.6.1, with our DFT code for the band edges and the permittivity, and pydefect 0.10.1 for the correction", "known_error": "Twenty donors' levels were 0.15 eV from measured ones on average, but the seven deeper than 0.1 eV were 0.4 off and the worst 1.4; formation energies were 0.5 eV off for Schottky and Frenkel pairs, nearly all in halides, and a like calculation of neutral oxygen vacancies was 0.8 eV off."}, "notes": ["Only the nearest neighbours are listed, so longer bonds may be left out.", "The remaining notes are on the crystal's structure and ground state.", "Without spin–orbit coupling, a narrow gap in r²SCAN+rVV10 of a compound of Sb, Te, Hg or Tl can be too wide as well as too narrow."], "caution": "Some of these results are doubtful; see the notes after them.", "values": {"host_band_gap_eV": 0.83, "stable_charges": [1, -1], "transition_levels": [{"charges": "+1/-1", "above_valence_band_eV": 0.12, "below_conduction_band_eV": 0.71}], "formation_energy_with_fermi_level_at_valence_band_top_eV": {"+1": 0.3, "-1": 0.54}, "formation_energy_with_fermi_level_in_mid_gap_eV": 0.13, "growth_for_these_energies": {"favours_the_defect": "most", "chemical_potentials_from_elements_at_0_K_eV": {"Sn": -0.71, "Sb": -0.21}, "in_equilibrium_with": ["solid SnSe₂ from the Materials Project", "solid SnSb₄Se₇ (structure by analogy)"]}}, "structure": {"cell": {"a": 14.096, "b": 4, "c": 9.913, "beta": 96.68}, "sites": [["Sb", "4i", 0.1142, 0, 0.4524], ["Sb", "4i", 0.3044, 0, 0.8632], ["Se", "4i", 0.1245, 0, 0.9616], ["Se", "4i", 0.2761, 0, 0.3452], ["Se", "4i", 0.4689, 0, 0.7088]], "relaxed_in": "r²SCAN+rVV10", "starting_structure": "a guess, made by putting other elements into another crystal's structure, and relaxing or resizing it with learned potentials"}, "ground_state": {"method": "r²SCAN+rVV10", "program": "our DFT code", "energy_above_hull_meV_per_atom": 16, "magnetic_order": "none"}, "notes_on_the_results": {"notes": ["Charges from +1 to −1 were calculated, in a supercell of 50 atoms whose images lie 9.9 Å apart. There, at one mean-value k-point, away from Γ, VASP relaxed ten defect structures with PBEsol, and then, with r²SCAN+rVV10, the best at each charge that the defect held. A relaxation stops, often at its first step in the second functional, once it is predicted to gain under 4 meV more in the first or 8 meV in the second, and that gain is counted. One that runs out of steps may have up to 50 meV left. The size correction (after Kumagai and Oba) uses a static permittivity of 19 to 121 by axis. Of two sites it is on the one that is lowest at a charge of −1, by 0.19 eV in PBEsol. Its other charges were started only there, and on another site its levels may differ.", "Aligned by the mean electrostatic potential, HSE06's valence-band top lies 0.13 eV below r²SCAN+rVV10's, and its conduction-band bottom 0.11 eV above r²SCAN+rVV10's, whose gap is 0.59 eV with the supercell's settings. These values leave out spin–orbit coupling, which narrows the ground state's gap by 0.07 eV. Unless it is said below, a deep level stays put while those edges move, so its depth changes by that edge's shift.", "The level (+1/−1) takes more than one electron at once (negative U), and there the charge 0 lies 0.12 eV higher by a hydrogen-like estimate.", "At a charge of −1, it has 5 Se at 2.71 to 3.11 Å and 1 Sb at 3.25 Å, where Sb had 5 Se at 2.63 to 3.11 Å. At a charge of +1, it has 5 Se at 2.56 to 2.80 Å, where Sb had 5 Se at 2.63 to 3.11 Å, and lies 0.5 Å off the site.", "With the Fermi level less than 0.29 eV below the conduction-band bottom its energy is below zero, so it would form until it had pushed the Fermi level back.", "The remaining notes are on the crystal's structure and ground state.", "The crystal lies 16 meV per atom above another structure of this formula, a measured one (COD 1537807) in space group Pnma, whose strongest bonds, judged by their lengths, form chains."]}, "run_times": {"this_property": ["Our DFT code, r²SCAN single point, 2 runs (10 atoms): 9 s (40 k-points) and 14 s (144 k-points) on 4 vCPUs (AMD EPYC).", "Our DFT code, r²SCAN single point with band energies (10 atoms, 96 k-points, bands at 141 k-points): 16 s on 16 vCPUs (AMD EPYC).", "Our DFT code, r²SCAN single point with band energies, 4 runs (10 atoms): from 12 s (96 k-points, bands at 10 k-points) to 18 s (96 k-points, bands at 39 k-points) on 4 vCPUs (AMD EPYC), summing to 61 s.", "Our DFT code, HSE06 single point with band energies (10 atoms, 60 k-points, bands at 7 k-points): 3.3 min on 16 vCPUs (AMD EPYC).", "Our DFT code, r²SCAN DFPT Γ-point phonons, permittivity and Born charges with their ground state (10 atoms, 144 k-points, further k-points of its own for the field's response): 2.8 min on 16 vCPUs (AMD EPYC).", "pydefect, finite-size charge corrections, 9 runs: 2 to 3 s each on 4 vCPUs, summing to 23 s.", "Its runs, timed or not, include those on the perfect crystal, and any on an element, but not those behind its hull of competing phases."]}}